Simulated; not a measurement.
{"formula": "BaCaZn2Ge2", "space_group": "P-3m1", "property": "surface energy and work function", "of": {"face": "(1 0 -1 2)", "termination": "Ge, with Zn at 0.32 Å beneath it as cut"}, "method": {"name": "r²SCAN on a slab", "program": "dft", "known_error": "In our r²SCAN tests, work functions were 0.2 eV too low on average and up to 0.7 (37 faces of 16 crystals), and five elements' mean surface energies within 21% of measurement; compounds' are untested."}, "notes": ["The surface stress is rough: in our test on one face of a metal, it went from 0.8 to 1.9 N/m with the mesh and the thickness.", "The slab is bare and stoichiometric. A learned potential (PET-OMat) chose its cut and starting positions, from which r²SCAN relaxed it, with its middle held. A reconstruction may have been missed, and no other thickness was tried."], "caution": "Some of these results are doubtful; see the notes after them.", "structure": {"cell": {"a": 4.349, "c": 8.929}, "sites": [["Ba", "1a", 0, 0, 0], ["Ca", "1b", 0, 0, 0.5], ["Zn", "2d", "1/3", "2/3", 0.2829], ["Ge", "2d", "1/3", "2/3", 0.728]], "relaxed_in": "r²SCAN", "starting_structure": "a calculated one from the Open Quantum Materials Database", "slab": {"atoms": 30, "thickness_A": 14.4, "surface_cell": {"a": 4.35, "b": 11.68, "gamma": 90.0}}}, "values": {"surface_energy_J_per_m2": 0.83, "work_function_eV": 3.19, "tensile_surface_stress_averaged_over_directions_N_per_m": 0.8, "outer_atoms_move_out_from_slab_middle_A": {"Ge": -0.12}}, "ground_state": {"method": "r²SCAN", "program": "dft", "energy_above_hull_meV_per_atom": 0, "magnetic_order": "none"}, "notes_on_the_results": {"notes": ["Those differ slightly, which adds to the error of any difference between the runs, and can by itself fail a check.", "Relaxing forms new Zn–Ge bonds of 2.72 Å in place of severed ones.", "It moves Zn atoms by up to 1.0 Å, so the values are of a face that has rearranged, and may no longer end as it was cut.", "The cut breaks 7.9 Ba–Zn (3.56 Å), 7.9 Ca–Ge (3.23 Å), 3.9 Ba–Ge (3.49 Å), 3.9 Ca–Zn (3.17 Å) and 3.9 Zn–Ge (2.51 Å) bonds per nm², for the two new faces together."]}, "run_times": {"this_property": ["The learned potential PET-OMat, first guess at the structure, which DFT may not use (6 atoms): 8 s on 4 vCPUs (AMD EPYC).", "The learned potential PET-OMat, screening and relaxations of candidate slabs, 3 runs (at most 112 atoms): from 41 s (1 face) to 3.1 min (12 faces) on 16 vCPUs (AMD EPYC), summing to 4.8 min.", "r²SCAN relaxation in a fixed cell, 4 runs (cell with vacuum): from 47 s (24 atoms, 45 k-points, 5 steps) to 3.1 min (60 atoms, 18 k-points, 7 steps) on 16 vCPUs (Intel Xeon), summing to 7.1 min.", "r²SCAN single point, 5 runs: from 39 s (12 atoms, 832 k-points) to 3.4 min (60 atoms, 39 k-points, cell with vacuum) on 16 vCPUs, summing to 7.1 min.", "r²SCAN single point, 2 runs (6 atoms): 2.4 min (1,482 k-points) and 2.7 min (1,495 k-points) on 4 vCPUs (Intel Xeon).", "r²SCAN single point (24 atoms, 104 k-points, cell with vacuum): 50 s on 16 vCPUs (AMD EPYC).", "Together these used 5.6 vCPU-hours.", "These runs were for 4 cuts of its faces together."]}}